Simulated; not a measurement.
{"material": "NbIr on AlN(10-10)", "family": "contacts to nitride semiconductors", "design": {"semiconductor": "AlN", "face": "(10-10)", "contact": "NbIr"}, "name": "NbIr on AlN(10-10)", "semiconductor": "AlN", "semiconductor_face": "(10-10)", "contact": "NbIr", "contact_structure": "relaxed from COD 2310164", "contact_space_group": "P4/mmm", "spin": "none, so any magnetic order is left out", "terminating_element": null, "segregated_element": null, "method": "Periodic cells of alternating semiconductor and contact, each with two interfaces and its own orientation of the contact, which takes the strain. The learned potential PET-MAD chose each cell's endings and arrangement. Our DFT code then relaxed all but the semiconductor's middle in r²SCAN (PAW, 480 eV). A barrier joins r²SCAN's Fermi level to the bulk's HSE06 band edges through the electrostatic potential in that middle, with spin–orbit coupling in the valence edge. It and the interface energy are means of the cell's two interfaces. The interface energy is against the bulk semiconductor and the strained contact, whose strain energy is the learned potential's, at the chemical potentials given, which are in the middle of any range that is left free, and against the pure element for any added atoms. That with no reservoir has each cell at the potentials that favour it least, of those that the two crystals allow. A relaxation has settled once its forces are under 0.12 eV/Å and the next step promises under 0.03 eV, or once they are under 0.35 eV/Å and two steps have gained under 0.03 eV.", "check_against_measurements": {"summary": "This method failed its comparison with measurements on such contacts. Against published electron barriers of 13 contacts on GaN and AlN, it was 1.16 eV off (root mean square), though studies of n-type and p-type layers differ by more than that among themselves. Within one study, the difference between two contacts was 1.00 eV off, which is worse than the 0.42 eV of predicting none. AlGaN₂, BN, most compounds and interface energies are unchecked. That comparison came before the search was made to favour stoichiometric faces, and a rerun of most of its cases was still worse than predicting none. The calculated gaps of GaN and AlN are 3.15 and 5.61 eV, against a measured 3.43 (Liu et al., MRS Proceedings) and 6.02 (Physical Review B 82, 075208, 2010). So these values are this method's, and aren't known to be a real contact's.", "properties": {}}, "notes": ["with one cell, the barrier is that of the arrangement found, and another search could give a different one", "every interface is clean and at 0 K; the search lets the outer 3 to 4 Å of each crystal mix, which for a reactive metal can take up most or all of the contact, as that may be only 11 Å thick", "the search is short and can miss the lowest arrangement, and the barriers have no image lowering or band bending", "the k-mesh is shifted to leave out the zone's centre, so states at a band's very edge aren't sampled; a negative barrier means that the Fermi level lies in the band, and its size is rough", "VASP supplied the band edges' small steps from the k-mesh to the true extrema, and the spin–orbit shift", "in choosing the cells, any more or less N than a stoichiometric face has was priced at whichever end of the semiconductor's range of chemical potentials favours it least"], "electron_barrier_eV": 2.96, "hole_barrier_eV": 2.65, "hse06_band_gap_eV": 5.61, "interface_energy_J_per_m2": 2.31, "interface_energy_with_no_reservoir_J_per_m2": 2.31, "values_are": "means over the cells", "cells_without_a_result": 0, "barrier_standard_error_eV": 0.27, "barrier_standard_error_is": "from the 0.27 eV by which such a contact's cells usually scatter", "chemical_potentials_against_the_elements_eV": {"Al": -1.63, "N": -1.63, "Nb": -0.59, "Ir": -0.59}, "cells": [{"contact_face": "(110)", "contact_strains_percent": [4.8, -5.9], "area_angstrom2": 61.8, "formula": "Al72Ir28N72Nb28", "electron_barrier_eV": 2.96, "hole_barrier_eV": 2.65, "interface_energy_J_per_m2": 2.31, "k_mesh": [4, 4, 1], "largest_force_eV_per_angstrom": 0.115, "relaxation_settled": true, "thickest_mixed_layer_angstrom": 0.0, "contact_atoms": 56, "contact_atoms_over_3.6_angstrom_from_the_semiconductors": 40, "structure_from_the_learned_potential": {"lattice_angstrom": [[3.106, 4.974, 0.0], [-9.318, 4.974, 0.0], [4.657, -2.471, 39.676]], "species": ["Ir", "Ir", "Nb", "Ir", "Nb", "Nb", "Ir", "Nb", "Ir", "Nb", "Ir", "Ir", "Ir", "Nb", "Nb", "Nb", "Al", "Al", "Al", "Al", "N", "N", "N", "N", "N", "Al", "N", "Al", "Al", "N", "Al", "N", "Al", "N", "Al", "N", "N", "Al", "N", "Al", "N", "N", "N", "N", "Al", "Al", "Al", "Al", "Al", "N", "Al", "N", "Al", "N", "Al", "N", "Al", "N", "Al", "N", "Al", "N", "Al", "N", "Al", "N", "Al", "N", "Al", "N", "Al", "N", "Al", "N", "Al", "N", "Al", "N", "Al", "N", "Al", "N", "Al", "N", "Al", "N", "Al", "N", "Al", "N", "Al", "N", "Al", "N", "Al", "N", "Al", "N", "Al", "N", "Al", "N", "Al", "N", "Al", "N", "Al", "N", "Al", "N", "Al", "N", "Al", "N", "Al", "N", "Al", "N", "Al", "N", "Al", "N", "Al", "N", "Al", "N", "Al", "N", "Al", "Al", "Al", "Al", "N", "N", "N", "N", "Al", "N", "Al", "N", "N", "Al", "N", "Al", "N", "Al", "N", "Al", "Al", "N", "Al", "N", "N", "N", "N", "N", "Al", "Al", "Al", "Al", "Nb", "Nb", "Nb", "Ir", "Ir", "Ir", "Nb", "Ir", "Nb", "Ir", "Ir", "Nb", "Nb", "Nb", "Ir", "Ir", "Nb", "Nb", "Nb", "Nb", "Ir", "Ir", "Ir", "Ir", "Nb", "Nb", "Nb", "Nb", "Ir", "Ir", "Ir", "Ir", "Nb", "Nb", "Nb", "Nb", "Ir", "Ir", "Ir", "Ir"], "cartesian_positions_angstrom": [[-6.028, 5.616, -15.695], [2.586, 4.603, -15.74], [-4.623, 8.04, -15.566], [-1.529, 3.312, -15.641], [-3.227, 5.272, -15.635], [0.062, 5.697, -15.642], [-4.685, 2.826, -15.304], [1.026, 2.296, -15.454], [-7.86, 5.211, -13.63], [1.75, 5.642, -13.61], [-1.411, 5.537, -13.522], [-4.447, 5.595, -13.452], [-0.223, 2.921, -13.246], [-3.044, 3.062, -13.213], [-3.175, 7.83, -13.147], [-6.264, 7.671, -13.272], [-9.198, 4.936, -11.28], [-6.236, 5.084, -11.266], [-3.13, 5.08, -11.206], [-0.088, 4.993, -11.261], [-3.101, 3.152, -11.173], [-6.212, 7.983, -11.219], [-3.099, 8.125, -11.145], [0.015, 3.136, -11.148], [1.574, 5.568, -10.473], [-1.531, 2.492, -10.349], [-1.575, 5.622, -10.28], [-1.541, 7.504, -10.284], [-7.786, 7.459, -10.317], [-4.682, 5.593, -10.272], [-4.66, 7.468, -10.281], [-7.763, 5.57, -10.273], [1.559, 4.983, -8.568], [-1.557, 3.067, -8.548], [-1.559, 4.97, -8.502], [1.558, 3.092, -8.54], [-4.658, 3.094, -8.504], [-4.669, 4.984, -8.48], [-4.66, 8.059, -8.508], [-7.762, 4.98, -8.487], [0.01, 5.565, -7.653], [-0.013, 0.603, -7.645], [-3.104, 5.57, -7.616], [-6.219, 5.58, -7.606], [0.0, 2.502, -7.629], [-3.101, 2.491, -7.62], [-6.219, 7.477, -7.611], [-3.104, 7.468, -7.606], [-3.105, 4.983, -5.816], [-3.104, 3.083, -5.836], [0.005, 4.987, -5.832], [-0.0, 3.087, -5.842], [-6.213, 4.986, -5.812], [-3.106, 8.063, -5.828], [-0.004, 0.018, -5.829], [-6.213, 8.068, -5.832], [-4.659, 2.501, -4.931], [-1.553, 5.576, -4.931], [-1.553, 2.501, -4.931], [1.553, 5.576, -4.931], [-4.659, 7.475, -4.931], [-4.659, 5.576, -4.931], [1.553, 2.501, -4.931], [-7.765, 5.576, -4.931], [-1.553, 4.988, -3.138], [-1.553, 3.089, -3.138], [1.553, 4.988, -3.138], [1.553, 3.089, -3.138], [-4.659, 4.988, -3.138], [-4.659, 3.089, -3.138], [-7.765, 4.988, -3.138], [-4.659, 8.062, -3.138], [-3.106, 2.501, -2.242], [0.0, 5.576, -2.242], [0.0, 2.501, -2.242], [0.0, 0.602, -2.242], [-3.106, 7.475, -2.242], [-3.106, 5.576, -2.242], [-6.212, 7.475, -2.242], [-6.212, 5.576, -2.242], [0.0, 4.988, -0.448], [0.0, 3.089, -0.448], [0.0, 0.014, -0.448], [-6.212, 8.062, -0.448], [-3.106, 4.988, -0.448], [-3.106, 3.089, -0.448], [-6.212, 4.988, -0.448], [-3.106, 8.062, -0.448], [-1.553, 2.501, 0.448], [1.553, 5.576, 0.448], [1.553, 2.501, 0.448], [-7.765, 5.576, 0.448], [-4.659, 2.501, 0.448], [-1.553, 5.576, 0.448], [-4.659, 7.475, 0.448], [-4.659, 5.576, 0.448], [1.553, 4.988, 2.242], [1.553, 3.089, 2.242], [-7.765, 4.988, 2.242], [-4.659, 8.062, 2.242], [-1.553, 4.988, 2.242], [-1.553, 3.089, 2.242], [-4.659, 4.988, 2.242], [-4.659, 3.089, 2.242], [0.0, 2.501, 3.138], [0.0, 0.602, 3.138], [-6.212, 7.475, 3.138], [-6.212, 5.576, 3.138], [-3.106, 2.501, 3.138], [0.0, 5.576, 3.138], [-3.106, 7.475, 3.138], [-3.106, 5.576, 3.138], [0.0, 0.014, 4.931], [-6.212, 8.062, 4.931], [-6.212, 4.988, 4.931], [-3.106, 8.062, 4.931], [0.0, 4.988, 4.931], [0.0, 3.089, 4.931], [-3.106, 4.988, 4.931], [-3.106, 3.089, 4.931], [1.553, 2.497, 5.816], [-7.764, 5.571, 5.835], [-4.654, 7.474, 5.832], [-4.659, 5.575, 5.842], [-1.554, 2.501, 5.812], [1.553, 5.577, 5.827], [-4.663, 2.506, 5.83], [-1.554, 5.582, 5.831], [1.556, 4.984, 7.605], [-1.559, 4.992, 7.61], [-7.759, 4.98, 7.62], [-4.656, 4.991, 7.63], [-1.557, 3.095, 7.606], [1.557, 3.086, 7.614], [-4.669, 3.092, 7.646], [-4.646, 8.053, 7.653], [-3.1, 2.496, 8.488], [-0.0, 5.575, 8.508], [-0.007, 2.5, 8.479], [0.002, 0.61, 8.503], [-3.099, 5.582, 8.54], [-6.216, 7.459, 8.5], [-6.214, 5.556, 8.546], [-3.098, 7.474, 8.569], [-3.098, 3.086, 10.275], [-0.0, 4.983, 10.279], [-0.019, 3.108, 10.272], [-3.124, 4.977, 10.318], [-6.197, 9.994, 10.283], [-6.23, 8.112, 10.277], [-6.188, 4.983, 10.348], [-3.08, 8.059, 10.477], [-4.643, 5.629, 11.142], [1.559, 5.639, 11.143], [-1.551, 5.503, 11.219], [-7.759, 5.643, 11.174], [1.534, 2.598, 11.206], [-4.746, 7.484, 11.261], [-1.57, 2.598, 11.268], [-4.534, 2.456, 11.282], [-1.608, 5.188, 13.274], [1.488, 5.324, 13.142], [-7.705, 5.551, 13.213], [-4.873, 5.423, 13.246], [0.191, 3.102, 13.461], [-6.088, 8.028, 13.527], [-2.904, 8.147, 13.609], [-3.194, 2.736, 13.636], [-3.63, 4.802, 15.457], [3.076, 5.33, 15.302], [-6.182, 5.817, 15.638], [-4.594, 8.202, 15.642], [1.428, 2.794, 15.643], [0.042, 5.565, 15.56], [-1.371, 3.143, 15.706], [-2.064, 7.113, 15.74], [-6.13, 8.008, 17.785], [-1.14, 1.294, 17.582], [-1.745, 5.079, 17.698], [-5.611, 4.064, 17.726], [-4.025, 6.444, 17.757], [-7.912, 5.491, 17.768], [0.552, 3.775, 17.867], [-3.336, 2.677, 17.746], [1.13, 2.131, 19.838], [-0.04, 5.7, 19.837], [-3.56, 4.54, 19.838], [-4.41, 8.474, 19.833], [-5.886, 5.935, 19.839], [2.505, 4.846, 19.84], [-1.372, 2.981, 19.841], [-2.166, 7.099, 19.843], [-1.144, 1.302, 22.096], [-1.746, 5.076, 21.973], [-5.621, 4.064, 21.944], [-6.129, 8.009, 21.891], [-7.917, 5.496, 21.906], [0.555, 3.773, 21.813], [-3.341, 2.683, 21.936], [-4.03, 6.44, 21.922]]}, "structure_relaxed_in_r2scan": {"lattice_angstrom": [[3.106, 4.974, 0.0], [-9.318, 4.974, 0.0], [4.661, -2.493, 39.663]], "species": ["Ir", "Ir", "Nb", "Ir", "Nb", "Nb", "Ir", "Nb", "Ir", "Nb", "Ir", "Ir", "Ir", "Nb", "Nb", "Nb", "Al", "Al", "Al", "Al", "N", "N", "N", "N", "N", "Al", "N", "Al", "Al", "N", "Al", "N", "Al", "N", "Al", "N", "N", "Al", "N", "Al", "N", "N", "N", "N", "Al", "Al", "Al", "Al", "Al", "N", "Al", "N", "Al", "N", "Al", "N", "Al", "N", "Al", "N", "Al", "N", "Al", "N", "Al", "N", "Al", "N", "Al", "N", "Al", "N", "Al", "N", "Al", "N", "Al", "N", "Al", "N", "Al", "N", "Al", "N", "Al", "N", "Al", "N", "Al", "N", "Al", "N", "Al", "N", "Al", "N", "Al", "N", "Al", "N", "Al", "N", "Al", "N", "Al", "N", "Al", "N", "Al", "N", "Al", "N", "Al", "N", "Al", "N", "Al", "N", "Al", "N", "Al", "N", "Al", "N", "Al", "N", "Al", "N", "Al", "Al", "Al", "Al", "N", "N", "N", "N", "Al", "N", "Al", "N", "N", "Al", "N", "Al", "N", "Al", "N", "Al", "Al", "N", "Al", "N", "N", "N", "N", "N", "Al", "Al", "Al", "Al", "Nb", "Nb", "Nb", "Ir", "Ir", "Ir", "Nb", "Ir", "Nb", "Ir", "Ir", "Nb", "Nb", "Nb", "Ir", "Ir", "Nb", "Nb", "Nb", "Nb", "Ir", "Ir", "Ir", "Ir", "Nb", "Nb", "Nb", "Nb", "Ir", "Ir", "Ir", "Ir", "Nb", "Nb", "Nb", "Nb", "Ir", "Ir", "Ir", "Ir"], "cartesian_positions_angstrom": [[-6.044, 5.637, -15.682], [2.563, 4.582, -15.776], [-4.632, 8.082, -15.572], [-1.597, 3.366, -15.586], [-3.155, 5.434, -15.652], [0.104, 5.836, -15.752], [-4.627, 2.987, -15.252], [0.925, 2.307, -15.463], [-7.908, 5.241, -13.645], [1.699, 5.561, -13.678], [-1.216, 5.559, -13.544], [-4.408, 5.63, -13.489], [-0.234, 2.921, -13.226], [-2.99, 3.082, -13.16], [-3.14, 7.864, -13.173], [-6.318, 7.594, -13.3], [-9.207, 4.953, -11.305], [-6.234, 5.096, -11.273], [-3.145, 5.127, -11.226], [-0.084, 4.98, -11.256], [-3.088, 3.185, -11.15], [-6.214, 8.002, -11.237], [-3.087, 8.128, -11.16], [0.006, 3.126, -11.098], [1.569, 5.561, -10.437], [-1.532, 2.478, -10.34], [-1.578, 5.64, -10.279], [-1.534, 7.516, -10.292], [-7.778, 7.458, -10.323], [-4.688, 5.61, -10.258], [-4.664, 7.482, -10.303], [-7.764, 5.57, -10.267], [1.559, 4.981, -8.578], [-1.558, 3.072, -8.528], [-1.563, 4.976, -8.52], [1.565, 3.089, -8.528], [-4.659, 3.101, -8.497], [-4.668, 4.993, -8.491], [-4.659, 8.064, -8.509], [-7.762, 4.984, -8.499], [0.008, 5.564, -7.648], [-0.012, 0.602, -7.637], [-3.104, 5.575, -7.61], [-6.218, 5.58, -7.599], [0.002, 2.502, -7.635], [-3.104, 2.493, -7.624], [-6.214, 7.476, -7.617], [-3.105, 7.472, -7.615], [-3.106, 4.984, -5.824], [-3.105, 3.084, -5.827], [0.004, 4.987, -5.841], [0.001, 3.087, -5.834], [-6.213, 4.986, -5.819], [-3.106, 8.062, -5.822], [-0.005, 0.018, -5.837], [-6.212, 8.067, -5.824], [-4.659, 2.501, -4.931], [-1.553, 5.576, -4.931], [-1.553, 2.501, -4.931], [1.553, 5.576, -4.931], [-4.659, 7.475, -4.931], [-4.659, 5.576, -4.931], [1.553, 2.501, -4.931], [-7.765, 5.576, -4.931], [-1.553, 4.988, -3.138], [-1.553, 3.089, -3.138], [1.553, 4.988, -3.138], [1.553, 3.089, -3.138], [-4.659, 4.988, -3.138], [-4.659, 3.089, -3.138], [-7.765, 4.988, -3.138], [-4.659, 8.062, -3.138], [-3.106, 2.501, -2.242], [0.0, 5.576, -2.242], [0.0, 2.501, -2.242], [0.0, 0.602, -2.242], [-3.106, 7.475, -2.242], [-3.106, 5.576, -2.242], [-6.212, 7.475, -2.242], [-6.212, 5.576, -2.242], [0.0, 4.988, -0.448], [0.0, 3.089, -0.448], [0.0, 0.014, -0.448], [-6.212, 8.062, -0.448], [-3.106, 4.988, -0.448], [-3.106, 3.089, -0.448], [-6.212, 4.988, -0.448], [-3.106, 8.062, -0.448], [-1.553, 2.501, 0.448], [1.553, 5.576, 0.448], [1.553, 2.501, 0.448], [-7.765, 5.576, 0.448], [-4.659, 2.501, 0.448], [-1.553, 5.576, 0.448], [-4.659, 7.475, 0.448], [-4.659, 5.576, 0.448], [1.553, 4.988, 2.242], [1.553, 3.089, 2.242], [-7.765, 4.988, 2.242], [-4.659, 8.062, 2.242], [-1.553, 4.988, 2.242], [-1.553, 3.089, 2.242], [-4.659, 4.988, 2.242], [-4.659, 3.089, 2.242], [0.0, 2.501, 3.138], [0.0, 0.602, 3.138], [-6.212, 7.475, 3.138], [-6.212, 5.576, 3.138], [-3.106, 2.501, 3.138], [0.0, 5.576, 3.138], [-3.106, 7.475, 3.138], [-3.106, 5.576, 3.138], [0.0, 0.014, 4.931], [-6.212, 8.062, 4.931], [-6.212, 4.988, 4.931], [-3.106, 8.062, 4.931], [0.0, 4.988, 4.931], [0.0, 3.089, 4.931], [-3.106, 4.988, 4.931], [-3.106, 3.089, 4.931], [1.553, 2.497, 5.824], [-7.764, 5.57, 5.828], [-4.655, 7.474, 5.841], [-4.658, 5.574, 5.834], [-1.554, 2.499, 5.819], [1.553, 5.575, 5.822], [-4.663, 2.504, 5.836], [-1.553, 5.58, 5.825], [1.554, 4.986, 7.616], [-1.555, 4.989, 7.618], [-7.762, 4.98, 7.624], [-4.657, 4.989, 7.636], [-1.559, 3.093, 7.599], [1.555, 3.088, 7.61], [-4.671, 3.089, 7.636], [-4.651, 8.051, 7.648], [-3.103, 2.498, 8.5], [0.0, 5.578, 8.509], [-0.01, 2.507, 8.491], [0.0, 0.615, 8.498], [-3.094, 5.577, 8.528], [-6.222, 7.464, 8.521], [-6.217, 5.56, 8.528], [-3.1, 7.469, 8.578], [-3.105, 3.084, 10.268], [-0.005, 4.996, 10.304], [-0.029, 3.124, 10.258], [-3.119, 4.971, 10.323], [-6.192, 10.003, 10.293], [-6.237, 8.127, 10.281], [-6.191, 4.966, 10.34], [-3.09, 8.048, 10.437], [-4.653, 5.612, 11.098], [1.572, 5.642, 11.161], [-1.555, 5.515, 11.238], [-7.746, 5.672, 11.151], [1.514, 2.641, 11.227], [-4.742, 7.467, 11.256], [-1.575, 2.61, 11.274], [-4.548, 2.468, 11.305], [-1.657, 5.109, 13.3], [1.517, 5.378, 13.174], [-7.643, 5.57, 13.161], [-4.894, 5.403, 13.226], [0.253, 3.143, 13.491], [-5.87, 8.046, 13.546], [-2.959, 8.041, 13.68], [-3.249, 2.755, 13.646], [-3.732, 4.794, 15.463], [3.139, 5.476, 15.248], [-6.252, 5.854, 15.589], [-4.552, 8.325, 15.755], [1.508, 2.949, 15.652], [0.027, 5.593, 15.574], [-1.383, 3.148, 15.684], [-2.094, 7.068, 15.779], [-6.12, 8.081, 17.836], [-1.087, 1.289, 17.537], [-1.849, 4.913, 17.678], [-5.577, 4.097, 17.769], [-4.017, 6.47, 17.754], [-7.879, 5.574, 17.738], [0.516, 3.797, 17.853], [-3.329, 2.572, 17.745], [1.142, 2.172, 19.834], [-0.068, 5.691, 19.832], [-3.624, 4.496, 19.832], [-4.375, 8.582, 19.833], [-5.853, 6.05, 19.833], [2.52, 4.936, 19.832], [-1.389, 2.922, 19.833], [-2.185, 7.022, 19.832], [-1.086, 1.288, 22.127], [-1.848, 4.912, 21.986], [-5.577, 4.093, 21.896], [-6.12, 8.079, 21.831], [-7.878, 5.568, 21.926], [0.516, 3.798, 21.812], [-3.328, 2.57, 21.921], [-4.017, 6.467, 21.91]]}}], "run_times": ["structure search with the learned potential PET-MAD (200 atoms): 759 s on 16 vCPUs (Intel Xeon).", "r²SCAN relaxation in our DFT code (200 atoms): 292 s on 16 vCPUs (AMD EPYC).", "r²SCAN single point in our DFT code (200 atoms): 1,040 s on 16 vCPUs (AMD EPYC)."]}